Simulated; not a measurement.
{"formula": "Ca2Pt4ZnAl3", "space_group": "P-4m2", "property": "electric field gradients and quadrupole couplings", "method": {"name": "r²SCAN", "program": "dft", "known_error": "These runs use's own PAW data, which differ from the ground state's."}, "notes": ["The gradients are for atoms at rest. Vzz is the tensor's principal value of largest size. A coupling is the size of eQVzz/h, for the isotope's tabulated quadrupole moment Q (Stone, IAEA, INDC(NDS)-0833, 2021). A site's number counts its element's sites in the structure's order.", "Spin–orbit coupling is left out, which can move the gradients at and beside Pt. In our tests it moved some heavy elements' by next to nothing, and Bi's in Bi₂Se₃ by over half.", "At Ca, Zn, Al1 and Al2, a coarser mesh of k-points may change the gradient by up to a quarter, or by 0.04 × 10²¹ V/m² where it is small."], "structure": {"cell": {"a": 4.145, "c": 10.722}, "sites": [["Ca", "2g", 0, 0.5, 0.2544], ["Pt", "1a", 0, 0, 0], ["Pt", "1b", 0.5, 0.5, 0], ["Pt", "2g", 0, 0.5, 0.6394], ["Zn", "1c", 0.5, 0.5, 0.5], ["Al", "1d", 0, 0, 0.5], ["Al", "2g", 0, 0.5, 0.8698]], "relaxed_in": "r²SCAN", "starting_structure": "a calculated one from the Alexandria database"}, "values": {"sites": {"Ca": {"Vzz_1e21_V_per_m2": 1.73, "asymmetry": 0.32, "isotope": "43Ca", "quadrupole_coupling_size_MHz": 1.71, "highest_NQR_line_MHz": 0.362}, "Pt1": {"Vzz_1e21_V_per_m2": 9.27, "asymmetry": 0.0, "Vzz_axis": "along c"}, "Pt2": {"Vzz_1e21_V_per_m2": 8.6, "asymmetry": 0.0, "Vzz_axis": "along c"}, "Pt3": {"Vzz_1e21_V_per_m2": -13.9, "asymmetry": 0.6, "Vzz_axis": "along c (towards a neighbouring Al)"}, "Zn": {"Vzz_1e21_V_per_m2": 1.02, "asymmetry": 0.0, "isotope": "67Zn", "quadrupole_coupling_size_MHz": 3.0, "highest_NQR_line_MHz": 0.9}, "Al1": {"Vzz_1e21_V_per_m2": -0.92, "asymmetry": 0.0, "isotope": "27Al", "quadrupole_coupling_size_MHz": 3.25, "highest_NQR_line_MHz": 0.976}, "Al2": {"Vzz_1e21_V_per_m2": -2.09, "asymmetry": 0.03, "isotope": "27Al", "quadrupole_coupling_size_MHz": 7.41, "highest_NQR_line_MHz": 2.22}}}, "ground_state": {"method": "r²SCAN", "program": "dft", "energy_above_hull_meV_per_atom": 7, "magnetic_order": "none"}, "notes_on_the_results": {"notes": ["By Löwdin's projections in the DFT code, Pt1's d orbitals hold 9.05 electrons, and dxy + dx²−y² − (dxz + dyz)/2 − dz² is −0.11, with z along the axis of Vzz; Pt2's d orbitals hold 9.05 electrons, and dxy + dx²−y² − (dxz + dyz)/2 − dz² is −0.10, with z along the axis of Vzz; Pt3's d orbitals hold 9.19 electrons, and dxy + dx²−y² − (dxz + dyz)/2 − dz² is +0.08, with z along the axis of Vzz. These counts move charge from anions to cations, so they compare only between sites with like neighbours, and to about 0.03 electron. A positive imbalance makes Vzz more positive, but uneven p orbitals, which aren't counted, often outweigh it.", "The gradient at Pt1, Pt2 and Pt3 is what is left of large parts that cancel.", "We haven't compared a gradient at Pt1, Pt2 and Pt3 with measurement, so the known error doesn't cover it."]}, "run_times": {"this_property": ["r²SCAN single point with electric field gradients (10 atoms, 2,250 k-points): 1.8 min on 4 vCPUs (Intel Xeon).", "r²SCAN single point with electric field gradients on a coarser k-mesh as a check (10 atoms, 968 k-points): 73 s on 4 vCPUs (Intel Xeon).", "r²SCAN single point (10 atoms, 486 k-points): 34 s on 4 vCPUs (AMD EPYC).", "Together these used 14 vCPU-minutes."]}}